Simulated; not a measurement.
{"formula": "CeHBrCl", "space_group": "P-6m2", "property": "effective masses", "method": {"name": "r²SCAN+rVV10 without spin–orbit coupling or phonons, as the bare bands' conductivity masses, averaged over each edge's carriers at 300 K", "program": "The DFT code and BoltzTraP2 26.3.1"}, "notes": ["A carrier's mass is the harmonic mean over directions.", "The distance to the next band is the least at one k-point, among the states within 0.1 eV of the edge.", "The masses are averaged over magnetic domains.", "The moments are held in their order, which a real crystal may have lost at 300 K. Another order, even of nearly the same energy, can halve or double a heavy mass.", "Values are capped at 50 mₑ. A heavier mass is only rough, and the interpolation's noise can make it far too light.", "The magnetic cell is 4 times as large as the crystal's primitive cell. That folds the bands, so the next band can be the same one, brought from another wavevector.", "The remaining notes are on the crystal's structure and ground state.", "r²SCAN leaves the 4f electron of trivalent Ce at the Fermi level, which can make an insulator a metal. A partly filled 4f shell has several states in r²SCAN, and a calculation can end in one that is up to 0.1 eV per atom above the lowest.", "Beside the open 4f shell of trivalent Ce, Eu or Yb, the gap in r²SCAN+rVV10 usually opens at the 4f levels, and was 4 to 8 times too narrow in our tests on five oxides.", "r²SCAN+rVV10 can choose the wrong magnetic order, or give one to a crystal that really has none."], "caution": "Some of these results are doubtful; see the notes after them.", "structure": {"cell": {"a": 4.001, "c": 13.405}, "sites": [["Ce", "1a", 0, 0, 0], ["Ce", "1b", 0, 0, 0.5], ["H", "1c", "1/3", "2/3", 0], ["H", "1f", "2/3", "1/3", 0.5], ["Br", "2h", "1/3", "2/3", 0.3542], ["Cl", "2i", "2/3", "1/3", 0.1312]], "relaxed_in": "r²SCAN+rVV10", "starting_structure": "a calculated one from the Open Quantum Materials Database"}, "values": {"electron_mass_mₑ": "over 50", "electron_masses_by_direction_mₑ": {"in the ab plane": "over 50", "along c": "over 50"}, "electron_density_of_states_mass_mₑ": 31, "effective_density_of_conduction_states_at_300_K_per_cm3": 4.2e+21, "distance_to_the_next_conduction_band_of_its_spin_eV": 0.0, "hole_mass_mₑ": "over 50", "hole_masses_by_direction_mₑ": {"in the ab plane": "over 50", "along c": "over 50"}, "hole_density_of_states_mass_mₑ": 16, "effective_density_of_valence_states_at_300_K_per_cm3": 1.7e+21, "distance_to_the_next_valence_band_of_its_spin_eV": 0.0}, "ground_state": {"method": "r²SCAN+rVV10", "program": "dft", "energy_above_hull_meV_per_atom": 1, "magnetic_order": "antiferromagnetic"}, "notes_on_the_results": {"notes": ["Electrons: 230 mₑ in the ab plane and over 45000 along c, with a harmonic mean of 350. Their density-of-states mass, with all bands and valleys, is 30.6 mₑ. At the edge's own wavevector, the next band of its spin lies 0.02 eV higher. Among the states within 0.1 eV of the edge, that vertical distance falls to zero.", "Holes: 60 mₑ in the ab plane and over 19000 along c, with a harmonic mean of 89. Their density-of-states mass, with all bands and valleys, is 16.4 mₑ. At the edge's own wavevector, the next band of its spin lies 0.07 eV lower. Among the states within 0.1 eV of the edge, that vertical distance falls to zero.", "The gap of these bands, 0.80 eV, is well under HSE06's, 4.08, so their edges may be other states than the real ones, or have other shapes.", "The conduction band may be cerium's 4f, which r²SCAN misplaces.", "The interpolation failed our checks on a uniform k-mesh of 90 points, so these masses are from one of 180, with any finer points near the band edges.", "The remaining notes are on the crystal's structure and ground state.", "In its magnetic order, a distortion shifts atoms by up to 0.01 Å, which is averaged out in the structure that is given."], "on_the_method": {"known_error": "We have no test on magnets or on bands as narrow as its electrons' and holes', whose masses depend strongly on the functional, and whose real carriers often hop as small polarons."}}, "run_times": {"this_property": ["r²SCAN+rVV10 single point with band energies, 9 runs (32 atoms, 48 k-points, spin-polarised): from 6.3 min (bands at 2 k-points) to 26 min (bands at 320 k-points) on 16 vCPUs (Intel Xeon), summing to 2.3 h.", "BoltzTraP2, band interpolation and Boltzmann transport, 2 runs (32 atoms, 32 bands): 5 s (65 irreducible k-points) and 9 s (24 irreducible k-points) on 4 vCPUs.", "Together these used 36 vCPU-hours."]}}